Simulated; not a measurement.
{"formula": "TaSe", "space_group": "R-3m", "property": "optical response and colour of a metal", "method": {"name": "r²SCAN+rVV10", "program": "dft", "known_error": "In our tests on 21 metals, its reflectance near 633 nm missed the measured one by 4 percentage points in the median, but by 19 to 28 in copper, TiN and AuAl₂, and in an earlier test by 38 in VN."}, "notes": ["The spectrum is that of independent particles, without local fields or spin–orbit coupling. The free electrons' damping isn't calculated, but taken as 0.1 eV. The transitions between bands are smeared by 0.1 eV, and their lifetimes, which would smooth peaks and dips, are left out.", "A reflectance is a flat surface's at normal incidence, and the colour is that of its mirror reflection in daylight. They and ε are means over polarisations. The film is free-standing and has that mean ε, and the sunlight is AM1.5G. The sphere is far smaller than the wavelength, and a value for a range is a mean over photon energy. The dip is the lowest clear local minimum from 390 to 750 nm, and its place is only rough.", "Local fields would change ε most for light polarised perpendicular to its layers.", "The lowest plasmon is taken as the first energy at which ε₁ rises through zero with an ε₂ under 2, or under 5 if that zero is sharp. The strongest peak of energy loss can lie far higher. Over 8 eV ε₁ often grazes zero, so the plasmon can be many eV wide, and another zero could have counted. Its energy hasn't been tested against measurement."], "values": {"unscreened_plasma_energy_of_free_electrons_eV": 1.72, "least_unscreened_plasma_energy_over_polarisations_eV": 0.66, "polarisation_of_plasmon_and_onset": "across c", "lowest_plasmon_eV": 8.28, "interband_onset_eV": null, "reflectance_percent": {"450 nm": 46, "550 nm": 46, "633 nm": 43, "650 nm": 44}, "permittivity_at_633_nm": {"ε1": 16, "ε2": 13}, "dip_in_reflectance": {"wavelength_nm": 390, "reflectance_percent": 42}, "interband_ε2": {"0.5 eV": 4.3, "0.75 eV": 7.1, "1 eV": 8.1, "1.25 eV": 6.0, "1.5 eV": 8.0, "2 eV": 13, "3 eV": 14, "5 eV": 11}, "colour_CIELAB": {"L*": 73, "a*": -3, "b*": -1, "C*": 3}, "sunlight_absorbed_by_an_opaque_piece_percent": 57, "daylight_through_a_10_nm_film_percent": 25, "width_of_hyperbolic_range_eV": 0.0, "absorption_of_a_small_sphere_in_water_um2_per_um3": {"400 to 700 nm": 8.9, "700 to 1350 nm": 2.3}, "mean_interband_ε2_from_800_to_2500_nm": 6.8}, "structure": {"cell": {"a": 3.324, "c": 26.359}, "sites": [["Ta", "6c", 0, 0, 0.1257], ["Se", "6c", 0, 0, 0.3938]], "relaxed_in": "r²SCAN+rVV10", "starting_structure": "a calculated one from the Alexandria database"}, "ground_state": {"method": "r²SCAN+rVV10", "program": "dft", "energy_above_hull_meV_per_atom": 62, "magnetic_order": "none"}, "notes_on_the_results": {"notes": ["The free electrons' plasma energy is 1.72 eV (2.1 across c and 0.7 along c). The plasmon is given for light polarised across c, where the crystal conducts best. That polarisation's ε₁ first rises through zero at 0.43 eV, but with an ε₂ of 11 that is too damped to count as a plasmon. The lowest zero that is sharp, or has little loss, is the plasmon at 8.28 eV.", "Up to 8 eV, the mean ε₂ of the transitions between bands has local peaks of 7.8 at 1.0 eV, 20 at 2.5 eV and 6.9 at 7.2 eV. For light polarised across c, the ε₂ of the transitions between bands is already over 1 at 0.3 eV, the lowest energy that is looked at, so no onset is given. A clear window, in which it stays under 1 just above the plasmon, is looked for only where the plasmon lies under 5 eV.", "At 633 nm, depending on the polarisation, it reflects 43% across c and 45% along c, a contrast of 2 points.", "The absorption of a small sphere of it in water has no strong, clear peak between 0.5 and 5 eV, but rises to 39 μm² per μm³ by 5 eV. The sphere's plasmon needs ε₁ near −3.5 and a small ε₂.", "From 6.01 eV to 7.26 eV, ε₁ is negative for one polarisation and positive for another, and that is the widest of several such stretches. But to count as hyperbolic it has to be larger in size than ε₂ in both, and no such range is 0.05 eV wide. Within that stretch it comes nearest at 6.78 eV, where ε is −1.8 + 5.1i across c and 2.1 + 6.1i along c."]}, "run_times": {"this_property": ["r²SCAN+rVV10 single point with independent-particle optics (4 atoms, 784 k-points, 35 empty bands): 4.6 min on 4 vCPUs (AMD EPYC)."]}}